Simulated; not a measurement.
{"formula": "HfZrCu2", "space_group": "P4/mmm", "property": "electric field gradients and quadrupole couplings", "method": {"name": "r²SCAN", "program": "dft", "known_error": "In our tests on 74 crystals, none a known magnet or with a U, 83 quadrupole couplings lay typically 10% from the measured ones, but small ones can be far off, and in four salts with nearly degenerate d orbitals Fe's Mössbauer splittings were mostly 1.6 to 3 times too large."}, "notes": ["The gradients are for atoms at rest. Vzz is the tensor's principal value of largest size. A coupling is the size of eQVzz/h, for the isotope's tabulated quadrupole moment Q (Stone, IAEA, INDC(NDS)-0833, 2021).", "Spin–orbit coupling is left out, which can move the gradients at and beside Hf. In our tests it moved some heavy elements' by next to nothing, and Bi's in Bi₂Se₃ by over half.", "The gradients are those of the magnetic state, whose order, uneven filling of the orbitals or slight distortion can give a site a gradient or an asymmetry that the structure's symmetry forbids. Where it makes a site's atoms differ, the largest is given. An NQR line leaves out the hyperfine field of that order, which would split it.", "The remaining notes are on the crystal's structure and ground state.", "r²SCAN can give a metal moments that are too large, or that the real one lacks, and can choose the wrong order."], "caution": "Some of these results are doubtful; see the notes after them.", "structure": {"cell": {"a": 3.235, "c": 6.528}, "sites": [["Hf", "1a", 0, 0, 0], ["Zr", "1b", 0, 0, 0.5], ["Cu", "2h", 0.5, 0.5, 0.2305]], "relaxed_in": "r²SCAN", "starting_structure": "a calculated one from the Alexandria database"}, "values": {"sites": {"Hf": {"Vzz_1e21_V_per_m2": 3.94, "asymmetry": 0.0, "isotope": "177Hf", "quadrupole_coupling_size_MHz": 321, "highest_NQR_line_MHz": 68.8}, "Zr": {"Vzz_1e21_V_per_m2": -2.14, "asymmetry": 0.0, "isotope": "91Zr", "quadrupole_coupling_size_MHz": 9.09, "highest_NQR_line_MHz": 2.73}, "Cu": {"Vzz_1e21_V_per_m2": -0.78, "asymmetry": 0.0, "Vzz_axis": "along c (towards a neighbouring Cu)", "isotope": "63Cu", "quadrupole_coupling_size_MHz": 4.15, "highest_NQR_line_MHz": 2.07}}}, "ground_state": {"method": "r²SCAN", "program": "dft", "energy_above_hull_meV_per_atom": 54, "magnetic_order": "ferromagnetic"}, "notes_on_the_results": {"notes": ["By Löwdin's projections, Cu's d orbitals hold 9.64 electrons, and dxy + dx²−y² − (dxz + dyz)/2 − dz² is 0.00, with z along the axis of Vzz. These counts move charge from anions to cations, so they compare only between sites with like neighbours, and to about 0.03 electron. A positive imbalance makes Vzz more positive, but uneven p orbitals, which aren't counted, often outweigh it.", "At Hf and Zr, a coarser mesh of k-points may change the gradient by up to a quarter, or by 0.04 × 10²¹ V/m² where it is small."]}, "run_times": {"this_property": ["r²SCAN single point with electric field gradients, 2 runs (4 atoms, spin-polarised): 38 s (5,776 k-points) and 62 s (13,872 k-points) on 16 vCPUs (AMD EPYC).", "r²SCAN single point (4 atoms, 3,072 k-points, spin-polarised): 58 s on 4 vCPUs (AMD EPYC).", "Together these used 31 vCPU-minutes."]}}